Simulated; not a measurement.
{"formula": "SrIrTeO6", "space_group": "P312", "property": "Raman spectrum", "method": {"name": "harmonic modes at Γ, from force constants by displacements in r²SCAN", "program": "The DFT code, with our own scripts for the modes and their symmetries", "known_error": "In our tests on 11 magnets with a gap, ten of them with a U, half of 62 measured Raman lines were met within 1.2%, and nine in ten within 3.8%."}, "notes": ["Only a few kinds of bond are examined in naming a mode's motion, so it may also stretch others.", "The magnetic order has less symmetry than the atoms, and the modes are averaged over its domains, so any splitting that it causes is left out.", "Scattering by magnons is left out.", "The values leave out spin–orbit coupling.", "The remaining notes are on the crystal's structure and ground state.", "The magnetic orders were compared without spin–orbit coupling, which is strong on Ir, and can change which is lowest.", "r²SCAN can choose the wrong magnetic order, or give one to a crystal that really has none."], "caution": "The crystal's structure or ground state is in some doubt; see the notes after the results.", "structure": {"cell": {"a": 5.256, "c": 5.368}, "sites": [["Sr", "1a", 0, 0, 0], ["Ir", "1d", "1/3", "2/3", 0.5], ["Te", "1f", "2/3", "1/3", 0.5], ["O", "6l", 0.3753, 0.0071, 0.7008]], "relaxed_in": "r²SCAN", "starting_structure": "a calculated one, made by putting other elements into a structure from the Materials Project or the Crystallography Open Database and relaxing it with the learned potential PET-OMat"}, "values": {"lines_allowed_by_symmetry": 11, "strongest_line_cm-1": null, "strongest_line_percent_of_area": null, "strongest_line_efficiency_1e-9_per_cm_per_sr": null, "total_efficiency_1e-9_per_cm_per_sr": null, "lines": [{"frequency_cm-1": 125, "symmetry": "E", "kinetic_energy_and_motion": "Sr 82%"}, {"frequency_cm-1": 225, "symmetry": "E", "kinetic_energy_and_motion": "O 95%"}, {"frequency_cm-1": 291, "symmetry": "E", "kinetic_energy_and_motion": "O 54%, Ir 34%"}, {"frequency_cm-1": 296, "symmetry": "E", "kinetic_energy_and_motion": "Te 46%, O 45%"}, {"frequency_cm-1": 297, "symmetry": "A1", "kinetic_energy_and_motion": "O 100%"}, {"frequency_cm-1": 477, "symmetry": "E", "kinetic_energy_and_motion": "O 89%; stretches Ir–O"}, {"frequency_cm-1": 553, "symmetry": "E", "kinetic_energy_and_motion": "O 98%; stretches Te–O"}, {"frequency_cm-1": 565, "symmetry": "E", "kinetic_energy_and_motion": "O 99%"}, {"frequency_cm-1": 567, "symmetry": "A1", "kinetic_energy_and_motion": "O 100%; stretches Te–O and Ir–O"}, {"frequency_cm-1": 663, "symmetry": "E", "kinetic_energy_and_motion": "O 96%; stretches Te–O"}, {"frequency_cm-1": 676, "symmetry": "A1", "kinetic_energy_and_motion": "O 100%"}], "optical_modes_by_where_symmetry_allows_them": {"Raman": "3A1", "infrared": "5A2", "Raman and infrared": "8E"}}, "ground_state": {"method": "r²SCAN", "program": "dft", "energy_above_hull_meV_per_atom": 28, "magnetic_order": "antiferromagnetic", "kind_of_order_is_decided_in_this_method": false}, "notes_on_the_results": {"notes": ["The lines' areas aren't calculated. The DFT code gives a magnet's only in a GGA, and in PBEsol without a U this one has no gap, or almost none.", "A separate calculation of its harmonic spectrum, by frozen waves, found no imaginary mode at its own wavevectors.", "The remaining notes are on the crystal's structure and ground state.", "The magnetic order is undecided, since the lowest states are too close to rank with confidence.", "A distortion to a lower symmetry strains the crystal by up to 1.5% and shifts atoms by up to 0.05 Å, which is averaged out in the structure that is given.", "Without a U, the gap in r²SCAN of a compound with moments on an open d shell can be several times too narrow."]}, "run_times": {"this_property": ["r²SCAN finite-difference Γ-point phonons with their ground state (18 atoms, 147 k-points, spin-polarised): 8.9 min on 16 vCPUs (AMD EPYC).", "PBEsol single point (18 atoms, 42 k-points, spin-polarised): 22 s on 4 vCPUs (Intel Xeon).", "Together these used 2.4 vCPU-hours."]}}